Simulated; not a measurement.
{"formula": "Mg5Pd6Sn", "space_group": "Cmmm", "property": "electric field gradients and quadrupole couplings", "method": {"name": "r²SCAN", "program": "our DFT code", "known_error": "In our tests on 74 crystals, 83 quadrupole couplings of various elements lay typically 10% from the measured ones, and within 25% four times in five, though small ones can be far off."}, "notes": ["The gradients are for atoms at rest. Vzz is the tensor's principal value of largest size. A coupling is the size of eQVzz/h, for the isotope's tabulated quadrupole moment Q (Stone, IAEA, INDC(NDS)-0833, 2021). A site's number counts its element's sites in the structure's order.", "Spin–orbit coupling is left out, which can move the gradients at and beside Sn. In our tests it moved some heavy elements' by next to nothing, and Bi's in Bi₂Se₃ by over half."], "caution": "Some of these results are doubtful; see the notes after them.", "values": {"sites": {"Mg1": {"Vzz_1e21_V_per_m2": 0.53, "asymmetry": 0.82, "Vzz_axis": "along c", "isotope": "25Mg", "quadrupole_coupling_size_MHz": 2.53, "highest_NQR_line_MHz": 0.69}, "Mg2": {"Vzz_1e21_V_per_m2": -0.24, "asymmetry": 0.99, "isotope": "25Mg", "quadrupole_coupling_size_MHz": 1.17, "highest_NQR_line_MHz": 0.309}, "Mg3": {"Vzz_1e21_V_per_m2": 0.02}, "Pd1": {"Vzz_1e21_V_per_m2": 2.47, "asymmetry": 0.15, "isotope": "105Pd", "quadrupole_coupling_size_MHz": 39.5, "highest_NQR_line_MHz": 11.8}, "Pd2": {"Vzz_1e21_V_per_m2": 1.31, "asymmetry": 0.84, "isotope": "105Pd", "quadrupole_coupling_size_MHz": 20.9, "highest_NQR_line_MHz": 5.67}, "Sn": {"Vzz_1e21_V_per_m2": null}}}, "structure": {"cell": {"a": 4.547, "b": 13.636, "c": 6.218}, "sites": [["Mg", "2a", 0, 0, 0], ["Mg", "4i", 0, 0.3329, 0], ["Mg", "4j", 0, 0.3314, 0.5], ["Pd", "4l", 0, 0.5, 0.249], ["Pd", "8n", 0, 0.167, 0.2501], ["Sn", "2d", 0, 0, 0.5]], "relaxed_in": "r²SCAN", "starting_structure": "a calculated one from the Alexandria database"}, "ground_state": {"method": "r²SCAN", "program": "our DFT code", "energy_above_hull_meV_per_atom": 3, "magnetic_order": "none"}, "notes_on_the_results": {"notes": ["In 10²¹ V/m², Vzz comes out as +0.41 (asymmetry 0.32) at Sn. That isn't given as a value, since it changes much with the k-points.", "At Mg2, a coarser mesh of k-points changes the gradient by 5%.", "At Mg3, a coarser mesh of k-points changes the gradient by 91%.", "The gradient at Pd1 and Pd2 is what is left of large parts that cancel. In our repeats of gradients over 0.3 × 10²¹ V/m² that passed our other checks, our DFT code's and VASP's sizes differed by over a quarter at 3 of 36 sites of Pd and 12 of 55 of Pt.", "At Pd1 and Pd2, a coarser mesh of k-points may change the gradient by up to a quarter, or by 0.04 × 10²¹ V/m² where it is small.", "At Mg3 the asymmetry comes out as 0.11, with Vzz at 36° to its shortest bond (to Pd), and 25Mg's coupling and highest NQR line as 0.115 and 0.035 MHz. Only Vzz is given as a value, and it shows only that the gradient is near zero, since in a metal so small a one may be mostly the k-mesh's noise.", "Where the asymmetry is near 1, Vzz's sign and axis say little.", "The remaining notes are on the crystal's structure and ground state.", "The crystal's relaxation began in space group P2/m with 12 atoms in the primitive cell, and ended within 0.03 Å of the higher symmetry of space group Cmmm."]}, "run_times": {"this_property": ["Our DFT code, r²SCAN single point with electric field gradients, 2 runs (12 atoms): 13 s (480 k-points) and 24 s (980 k-points) on 16 vCPUs (AMD EPYC)."]}}